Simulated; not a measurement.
{"formula": "SrTeO3", "space_group": "P2_1/c", "property": "elastic stiffness", "method": {"name": "r²SCAN, from the stresses under strains of about 1% with the atoms relaxed, at 0 K", "program": "dft", "known_error": "In our tests of r²SCAN on semiconductors and insulators without moments, the bulk modulus was typically 6% from the measured one (167 crystals), and the shear modulus 4%, mostly too high (57)."}, "notes": ["The constants are the independent ones, in Voigt's notation, with x along a and y in the plane of a and b.", "The first three moduli are a polycrystal's, as Hill's means of Reuss's and Voigt's bounds, and they give the sound speeds and the Debye temperature. The hydrostatic bulk modulus is a single crystal's, in the limit of zero pressure. The minimum conductivity is Cahill's estimate of what vibrations alone would carry in the same solid fully disordered, at high temperature, and isn't the crystal's.", "An elastically stable crystal can still have unstable vibrations.", "The values leave out spin–orbit coupling.", "The remaining notes are on the crystal's structure and ground state.", "The gap in r²SCAN is typically 20 to 30% too narrow, by our tests."], "structure": {"cell": {"a": 6.796, "b": 7.238, "c": 8.716, "beta": 126.73}, "sites": [["Sr", "4e", 0.139, 0.1286, 0.3695], ["Te", "4e", 0.372, 0.6689, 0.6048], ["O", "4e", 0.0881, 0.6839, 0.9799], ["O", "4e", 0.2221, 0.0297, 0.9368], ["O", "4e", 0.394, 0.5899, 0.8189]], "relaxed_in": "r²SCAN", "starting_structure": "a calculated one from the Materials Project"}, "values": {"bulk_modulus_GPa": 47.8, "shear_modulus_GPa": 28.2, "young_modulus_GPa": 70.7, "poisson_ratio": 0.25, "elastically_stable": true, "elastic_constants_GPa": {"C11": 81.0, "C12": 26.0, "C13": 15.1, "C22": 127, "C23": 22.0, "C33": 109, "C44": 29.2, "C55": 15.1, "C66": 26.2, "C15": -8.2, "C25": -4.7, "C35": 4.1, "C46": -2.8}, "density_g_per_cm3": 5.09, "hydrostatic_bulk_modulus_GPa": 46.4, "bulk_modulus_bounds_GPa": [46.4, 49.2], "shear_modulus_bounds_GPa": [25.4, 31.0], "universal_anisotropy_index": 1.2, "bulk_over_shear_modulus": 1.69, "young_moduli_along_x_y_z_GPa": [70.5, 115, 101], "linear_compressibilities_along_x_y_z_per_TPa": [10.1, 4.85, 6.63], "longitudinal_sound_speed_km_per_s": 4.1, "transverse_sound_speed_km_per_s": 2.35, "mean_sound_speed_km_per_s": 2.61, "debye_temperature_K": 302, "minimum_lattice_thermal_conductivity_W_per_m_K": 0.74}, "measured": ["Measured on SrTeO3 (phase not stated): density 4.82 g/cm³."], "ground_state": {"method": "r²SCAN", "program": "dft", "energy_above_hull_meV_per_atom": 0, "magnetic_order": "none"}, "run_times": {"this_property": ["r²SCAN relaxation in a fixed cell for the elastic constants, 9 runs (20 atoms, 60 k-points): from 11 s (3 steps) to 46 s (6 steps) on 16 vCPUs (AMD EPYC), summing to 3.7 min."]}}